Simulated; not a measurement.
{"formula": "Zr2CoZn16", "space_group": "R3m", "property": "magnetocrystalline anisotropy and orbital moments", "method": {"name": "r²SCAN with spin–orbit coupling, in the projected form, by second variation, summed by tetrahedra", "program": "dft", "known_error": "On 20 ferromagnetic metals in our tests, given their measured structures and orders, it had the measured easy direction for 16 and the anisotropy constant within a factor of two for 10, but another order can reverse its sign. r²SCAN has no unique form for spins that can tilt. On 60 random magnets with small cells, in the DFT code but with smearing, older PAW data and coarser k-meshes, the spin–orbit part in its multicollinear form, which we trust less, differed from the projected form's by a median of 21%, and had the other sign for 6. In the projected form, second variation came within 10% of self-consistent runs for 56 of the 58 of those that had both."}, "notes": ["The anisotropy is for 0 K, and includes the dipolar energy. We haven't tested the orbital moments against measurements.", "An element's sites are numbered as they come in the structure.", "The remaining notes are on the crystal's structure and ground state.", "r²SCAN puts the magnetic metals Cr, Fe and Co too low in energy beside many of their compounds, so one that has been made can seem unstable, most of all where that element is among its competing phases.", "r²SCAN can give a metal moments that are too large, or that the real one lacks, and can choose the wrong order."], "caution": "Some of these results are doubtful; see the notes after them.", "values": {"anisotropy_constant_MJ_per_m3": -0.0078, "anisotropy_energy_meV_per_magnetic_atom": -0.013, "easy_plane_at_right_angles_to": "c", "direction_is_clear_of_the_k_point_error": false, "spin_magnetisation_T": 0.07, "orbital_moments_μB": {"spins along c": {"Zr1": -0.005, "Co": 0.081}, "spins along a": {"Zr1": -0.003, "Co": 0.082}}}, "structure": {"cell": {"a": 8.675, "c": 12.719}, "sites": [["Zr", "3a", 0, 0, 0], ["Zr", "3a", 0, 0, 0.3366], ["Co", "3a", 0, 0, 0.5643], ["Zn", "3a", 0, 0, 0.7648], ["Zn", "9b", 0.1618, 0.8382, 0.4967], ["Zn", "9b", 0.1628, 0.8372, 0.146], ["Zn", "9b", 0.1731, 0.8269, 0.8475], ["Zn", "18c", 0.0381, 0.371, 0.3297]], "relaxed_in": "r²SCAN", "starting_structure": "a calculated one from the Alexandria database"}, "ground_state": {"method": "r²SCAN", "program": "dft", "energy_above_hull_meV_per_atom": 39, "magnetic_order": "ferromagnetic"}, "notes_on_the_results": {"notes": ["Spin–orbit coupling is added to the collinear state by second variation. In r²SCAN the spin moments within atomic spheres are Zr1 −0.03, Co 1.70 μB.", "The spins come out lying in the plane at right angles to c. Along c they cost 0.013 meV per magnetic atom more, so K = −0.0078 MJ/m³, to within about 0.0270 from the k-points and how they are summed. K is too near its error, so which direction is easier isn't settled.", "In meV per magnetic atom, the energy along a less that along c is made of −0.015 from spin–orbit coupling in second variation with smearing, +0.002 from removing the smearing and +0.000 from the dipolar fields between the atoms (without a sample's shape). Half the change in each element's spin–orbit energy is Zr −0.008, Co −0.012, Zn +0.004. That splits what two elements cause together equally between them, and would add up to the first part if second order were exact.", "Orbital moments are means over a site's atoms, projected on orthogonalised (Löwdin) atomic orbitals, in second variation, and positive where parallel to the atom's spin.", "The anisotropy field 2|K|/M would be 0.278 T, but no field, magnetic hardness or energy product is given as a value, since K's sign isn't settled.", "The dipolar part is summed over the spin density of the run without spin–orbit coupling. It leaves out each atom's field on itself, taking an atom to be all the points that lie nearest to it.", "In its projected form, r²SCAN sees the spin density only along the direction that is being tested, so a tilt of the spins away from that direction has no exchange field.", "The finest k-mesh has 1,400 points. The directions' energies are summed on it by tetrahedra, which have no smearing but converge more slowly with the k-mesh. The density, the spin and orbital moments and the elements' shares have a Gaussian smearing of 0.1 eV. The PAW data and the cutoff, of 561 eV, are the defaults of the DFT code."]}, "run_times": {"this_property": ["r²SCAN single point (19 atoms, 175 k-points, spin-polarised): 80 s on 8 vCPUs (Intel Xeon).", "NumPy and SciPy, dipolar sum over the spin density: 18 s on 8 vCPUs (Intel Xeon).", "r²SCAN single point with force-theorem magnetic anisotropy, continued from the converged state (19 atoms, 175 k-points, 1,400-point k-mesh for the non-self-consistent bands, spin-polarised): 14 min on 8 vCPUs (Intel Xeon).", "Together these used 2.1 vCPU-hours."]}}